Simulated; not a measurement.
{"formula": "BaLa3Ti4O12", "space_group": "P1", "property": "electric field gradients and quadrupole couplings", "method": {"name": "r²SCAN+U (U = 1.4 eV on Ti)", "program": "dft", "known_error": "In our tests on 74 crystals, none a known magnet or with a U, 83 quadrupole couplings lay typically 10% from the measured ones, but small ones can be far off, and in four salts with nearly degenerate d orbitals Fe's Mössbauer splittings were mostly 1.6 to 3 times too large."}, "notes": ["The gradients are for atoms at rest. Vzz is the tensor's principal value of largest size. A coupling is the size of eQVzz/h, for the isotope's tabulated quadrupole moment Q (Stone, IAEA, INDC(NDS)-0833, 2021). A site's number counts its element's sites in the structure's order.", "The gradients are those of the magnetic state, whose order, uneven filling of the orbitals or slight distortion can give a site a gradient or an asymmetry that the structure's symmetry forbids. Where it makes a site's atoms differ, the largest is given. An NQR line leaves out the hyperfine field of that order, which would split it.", "The remaining notes are on the crystal's structure and ground state.", "r²SCAN+U can choose the wrong magnetic order, or give one to a crystal that really has none.", "A U can give moments to a compound with one d electron that really has none, as it does the metal SrVO₃, and VO₂, whose ions really pair.", "With a U, an order of the d orbitals can distort a crystal far more than it really does."], "caution": "Some of these results are doubtful; see the notes after them.", "structure": {"cell": {"a": 5.632, "b": 5.664, "c": 7.943, "alpha": 90.22, "beta": 90.21, "gamma": 90.01}, "sites": [["Ba", "1a", 0, 0, 0], ["La", "1a", 0.0511, 0.9886, 0.4999], ["La", "1a", 0.4871, 0.4896, 0.9994], ["La", "1a", 0.5442, 0.4955, 0.4985], ["Ti", "1a", 0.0166, 0.4933, 0.7481], ["Ti", "1a", 0.0167, 0.4937, 0.2511], ["Ti", "1a", 0.5201, 0.997, 0.2507], ["Ti", "1a", 0.5206, 0.9965, 0.7476], ["O", "1a", 0.0408, 0.538, 0.0088], ["O", "1a", 0.2392, 0.2307, 0.7643], ["O", "1a", 0.2453, 0.2374, 0.2334], ["O", "1a", 0.2869, 0.7164, 0.2985], ["O", "1a", 0.304, 0.7232, 0.7077], ["O", "1a", 0.5096, 0.9197, 0.0072], ["O", "1a", 0.5237, 0.0646, 0.4945], ["O", "1a", 0.7183, 0.2849, 0.7826], ["O", "1a", 0.7317, 0.2929, 0.2143], ["O", "1a", 0.8015, 0.7631, 0.2942], ["O", "1a", 0.8051, 0.7696, 0.7083], ["O", "1a", 0.9919, 0.4163, 0.4934]], "relaxed_in": "r²SCAN+U (U = 1.4 eV on Ti)", "starting_structure": "a guess, made by putting other elements into another crystal's structure, and relaxing or resizing it with learned potentials"}, "values": {"sites": {"Ba": {"Vzz_1e21_V_per_m2": -5.71, "asymmetry": 0.18, "isotope": "137Ba", "quadrupole_coupling_size_MHz": 32.6, "highest_NQR_line_MHz": 16.4}, "La1": {"Vzz_1e21_V_per_m2": -9.14, "asymmetry": 0.27, "Vzz_axis": "at 32° to its shortest bond (to O)", "isotope": "139La", "quadrupole_coupling_size_MHz": 45.5, "highest_NQR_line_MHz": 9.68}, "La2": {"Vzz_1e21_V_per_m2": -12.0, "asymmetry": 0.68, "Vzz_axis": "at 46° to its shortest bond (to O)", "isotope": "139La", "quadrupole_coupling_size_MHz": 59.5, "highest_NQR_line_MHz": 12.1}, "La3": {"Vzz_1e21_V_per_m2": -11.4, "asymmetry": 0.64, "Vzz_axis": "at 38° to its shortest bond (to O)", "isotope": "139La", "quadrupole_coupling_size_MHz": 56.7, "highest_NQR_line_MHz": 11.6}, "Ti1": {"Vzz_1e21_V_per_m2": 2.82, "asymmetry": 0.33, "isotope": "49Ti", "quadrupole_coupling_size_MHz": 16.9, "highest_NQR_line_MHz": 3.57}, "Ti2": {"Vzz_1e21_V_per_m2": 1.48, "asymmetry": 0.84, "isotope": "49Ti", "quadrupole_coupling_size_MHz": 8.84, "highest_NQR_line_MHz": 1.75}, "Ti3": {"Vzz_1e21_V_per_m2": 2.92, "asymmetry": 0.18, "isotope": "49Ti", "quadrupole_coupling_size_MHz": 17.5, "highest_NQR_line_MHz": 3.73}, "Ti4": {"Vzz_1e21_V_per_m2": 4.36, "asymmetry": 0.67, "isotope": "49Ti", "quadrupole_coupling_size_MHz": 26.0, "highest_NQR_line_MHz": 5.31}, "O1": {"Vzz_1e21_V_per_m2": -2.01, "asymmetry": 0.3, "isotope": "17O", "quadrupole_coupling_size_MHz": 1.24, "highest_NQR_line_MHz": 0.366}, "O2": {"Vzz_1e21_V_per_m2": -1.51, "asymmetry": 0.59, "isotope": "17O", "quadrupole_coupling_size_MHz": 0.933, "highest_NQR_line_MHz": 0.264}, "O3": {"Vzz_1e21_V_per_m2": -1.69, "asymmetry": 0.16, "isotope": "17O", "quadrupole_coupling_size_MHz": 1.05, "highest_NQR_line_MHz": 0.313}, "O4": {"Vzz_1e21_V_per_m2": -1.82, "asymmetry": 0.52, "isotope": "17O", "quadrupole_coupling_size_MHz": 1.13, "highest_NQR_line_MHz": 0.322}, "O5": {"Vzz_1e21_V_per_m2": -1.21, "asymmetry": 0.48, "isotope": "17O", "quadrupole_coupling_size_MHz": 0.747, "highest_NQR_line_MHz": 0.215}, "O6": {"Vzz_1e21_V_per_m2": -1.22, "asymmetry": 0.53, "isotope": "17O", "quadrupole_coupling_size_MHz": 0.755, "highest_NQR_line_MHz": 0.216}, "O7": {"Vzz_1e21_V_per_m2": -1.11, "asymmetry": 0.66, "isotope": "17O", "quadrupole_coupling_size_MHz": 0.689, "highest_NQR_line_MHz": 0.193}, "O8": {"Vzz_1e21_V_per_m2": 0.96, "asymmetry": 0.73, "isotope": "17O", "quadrupole_coupling_size_MHz": 0.593, "highest_NQR_line_MHz": 0.164}, "O9": {"Vzz_1e21_V_per_m2": 1.65, "asymmetry": 0.07, "isotope": "17O", "quadrupole_coupling_size_MHz": 1.02, "highest_NQR_line_MHz": 0.306}, "O10": {"Vzz_1e21_V_per_m2": 1.24, "asymmetry": 0.42, "isotope": "17O", "quadrupole_coupling_size_MHz": 0.765, "highest_NQR_line_MHz": 0.222}, "O11": {"Vzz_1e21_V_per_m2": -0.76, "asymmetry": 0.92, "isotope": "17O", "quadrupole_coupling_size_MHz": 0.469, "highest_NQR_line_MHz": 0.126}, "O12": {"Vzz_1e21_V_per_m2": 1.17, "asymmetry": 0.51, "isotope": "17O", "quadrupole_coupling_size_MHz": 0.723, "highest_NQR_line_MHz": 0.207}}}, "ground_state": {"method": "r²SCAN+U", "program": "dft", "energy_above_hull_meV_per_atom": 6, "magnetic_order": "ferromagnetic", "kind_of_order_is_decided_in_this_method": false}, "notes_on_the_results": {"notes": ["Where the asymmetry is near 1, Vzz's sign and axis say little.", "The remaining notes are on the crystal's structure and ground state.", "The crystal's relaxation began in space group Pm with 20 atoms in the primitive cell, and didn't keep that symmetry.", "The magnetic order is undecided, since the lowest states are too close to rank with confidence.", "The electrons with a U may settle in several states, and this is the lowest that a search found in this cell."]}, "run_times": {"this_property": ["r²SCAN+U single point with electric field gradients (20 atoms, 150 k-points, spin-polarised): 1.8 min on 16 vCPUs (Intel Xeon)."]}}